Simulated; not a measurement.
{"formula": "Ni21Sn2P6", "space_group": "Fm-3m", "property": "Bader charges", "method": {"name": "r²SCAN, with Bader's analysis of the density", "program": "our DFT code", "known_error": "In our tests on over 100 crystals, our DFT code's and VASP's mean charges of an element differed by 0.01 e in the median, and by about 0.3 e at most, in perchlorates, where our DFT code's match a calculation with all the electrons."}, "notes": ["Sites are numbered by element in the order of the structure's list, and are given only where an element's atoms differ by 0.05 e or more.", "A Bader charge is not an oxidation state: in a salt it's usually smaller, and in an alloy it also counts how the atoms share the space.", "Our own script averages the atoms' charges, and gives any maximum of the density on a bond between two like atoms of a non-metal or metalloid to those atoms.", "Electrons between the atoms, as in an electride, count as an atom's unless the density has a maximum there.", "The values leave out spin–orbit coupling."], "values": {"mean_charges_e": {"Ni": 0.06, "Sn": 0.6, "P": -0.4}, "charges_of_unlike_sites_e": {"Ni1": 0.28, "Ni2": 0.08, "Ni3": 0.03}, "mean_basin_volumes_Å3": {"Ni": 10.9, "Sn": 16.9, "P": 11.9}}, "structure": {"cell": {"a": 11.005}, "sites": [["Ni", "4a", 0, 0, 0], ["Ni", "32f", 0.3839, 0.3839, 0.3839], ["Ni", "48h", 0, 0.1743, 0.1743], ["Sn", "8c", 0.25, 0.25, 0.25], ["P", "24e", 0.2615, 0, 0]], "relaxed_in": "r²SCAN", "starting_structure": "a calculated one from the Materials Project"}, "ground_state": {"method": "r²SCAN", "program": "our DFT code", "energy_above_hull_meV_per_atom": 6, "magnetic_order": "none"}, "run_times": {"this_property": ["Our DFT code, r²SCAN single point with Bader charges (29 atoms, 7×7×7 k-mesh): 51 s on 16 vCPUs (AMD EPYC)."]}}